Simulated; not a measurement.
{"formula": "ZrTiO4", "space_group": "C2/m", "property": "spin–orbit splittings at the band edges", "method": {"name": "r²SCAN with spin–orbit coupling", "program": "dft", "known_error": "In our tests on 11 semiconductors with no atom heavier than tellurium, r²SCAN's split-off energies were typically 5% under the measured ones (in Carrier and Wei, arXiv:cond-mat/0403409), while its gaps are usually too narrow, and its spin splittings have had only one test against measurement (Sakano et al., arXiv:1205.3005)."}, "notes": ["The bands, and so the gap, were made self-consistent with spin–orbit coupling, with no atom moved.", "The crystal has an inversion, which with time reversal keeps every level twofold, so no band's spins are split.", "Coordinates of k are in the reciprocal axes of the conventional cell.", "The remaining notes are on the crystal's structure and ground state.", "In a wide-gap oxide of Ti, V, Nb, Ta, Mo or W, the gap in r²SCAN is typically 0 to 15% below the measured edge of absorption, by our tests."], "values": {"r²SCAN_gap_without_the_coupling_eV": 3.57, "r²SCAN_gap_with_the_coupling_eV": 3.57, "valence_top_at": "near k = (1, 0.25, −0.5)", "conduction_bottom_at": "zone-boundary point k = (0, 0, 0.5)", "valence_spin_splitting_meV": 0, "valence_spin_splitting_coefficient_α_eV_Å": 0, "conduction_spin_splitting_meV": 0, "conduction_spin_splitting_coefficient_α_eV_Å": 0}, "measured": ["Measured on ZrTiO4 (alloy, Pbcn): band gap 3.65 eV (diffuse reflectance at room temperature)."], "structure": {"cell": {"a": 12.681, "b": 3.86, "c": 6.814, "beta": 106.54}, "sites": [["Zr", "4i", 0.1959, 0, 0.2757], ["Ti", "4i", 0.0961, 0, 0.7012], ["O", "4i", 0.0551, 0, 0.3692], ["O", "4i", 0.1338, 0, 0.9795], ["O", "4i", 0.2554, 0, 0.6459], ["O", "4i", 0.369, 0, 0.3059]], "relaxed_in": "r²SCAN", "starting_structure": "a calculated one from the Alexandria database"}, "ground_state": {"method": "r²SCAN", "program": "dft", "energy_above_hull_meV_per_atom": 72, "magnetic_order": "none"}, "notes_on_the_results": {"notes": ["Without the coupling, neither edge is a threefold level that lies clear of the other bands, so no split-off energy is given.", "The remaining notes are on the crystal's structure and ground state.", "Another structure of this formula, one from Alexandria in space group P2/c, lies 67 meV per atom below the crystal."]}, "run_times": {"this_property": ["r²SCAN+SOC single point with band energies (12 atoms, 72 k-points, with a search for the band edges over many further k-points): 10 s on 16 vCPUs (AMD EPYC)."]}}